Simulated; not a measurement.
{"series": "Lone atoms going under tetragonal WSi₂(112)", "what_changes": "the guest", "about": "These values are gathered from the members' own records, and the series may have further members that aren't given here. A pair of members is compared in the methods that have both. The methods disagree on it if two put it in opposite orders, each by more than any stated margin, and it's otherwise too close to tell if one is within that margin. Signs are counted likewise. A percentage is null where the mean size is within the margin. Agreement between methods doesn't show that they're right.", "quantities": [{"quantity": "the shallow state's energy over that on the face, in eV", "methods_and_checks": ["Plane-wave PAW DFT in VASP 6.6.1, with its usual datasets at 450 eV. rev-vdW-DF2 made the structures, from the proposals of the learned potential PET-MAD. RPBE, BEEF-vdW and r²SCAN+rVV10 are single points on those, with all lengths scaled to each one's own lattice. The face is an ideal one, in a small cell with no other defect, and energies are electronic unless they say otherwise. The shallow zone is the first 2 to 3 Å under the face, and the deep one the next as many. The values are for one atom going under, while any others stay on the face. Our check against measurements, mostly quoted ones, had only lone atoms in pure metals, with no halogen and only two on a lattice site. It added the interstitials' zero-point energies. For the deepest H's energy against the enthalpy of solution in the bulk, in 14 cases (H), rev-vdW-DF2 was off by a mean 0.11 eV (24% of their mean size), and by 21% in the changes between them, which met our mark. The first figure is 42% in RPBE, 52% in BEEF-vdW and 23% in r²SCAN+rVV10. For the face's state against the deepest, beside the enthalpy of segregation, in 15 cases (C, S, Si and H), rev-vdW-DF2 was off by a mean 0.29 eV (23% of their mean size), and by 56% in the changes between them, which missed our mark. The first figure is 25% in RPBE, 25% in BEEF-vdW and 30% in r²SCAN+rVV10. Those on a lattice site were off by 0.70 eV (50%) and 0.75 eV (79%), against measurements that we had marked beforehand as weak. For the barriers against measured ones, most of which are of diffusion in the bulk and were set beside the inner hop's, in 15 cases (C, H, N and O), rev-vdW-DF2 was off by a mean 0.24 eV (18% of their mean size), and by 34% in the changes between them, which missed our mark. The first figure is 17% in RPBE, 19% in BEEF-vdW and 19% in r²SCAN+rVV10."], "members": [{"member": "H", "rev-vdW-DF2": 1.28, "RPBE": 1.36, "BEEF-vdW": 1.45, "r²SCAN+rVV10": 1.43}, {"member": "B", "note": "The state on the face isn't the lowest that was found. A structure with one of the film's atoms moved by over 1.5 Å lies 0.55 eV lower, in rev-vdW-DF2 on the structures' mesh, and such structures weren't sought for themselves. The top before the deep state may be too high, as another route couldn't be settled in DFT. Its proposed saddle didn't converge.", "rev-vdW-DF2": -0.6, "RPBE": -0.53, "BEEF-vdW": -0.63, "r²SCAN+rVV10": -0.63}, {"member": "C", "note": "The deep state has one of the film's atoms 1.3 Å off its site, so its energy includes that rearrangement. The top before the shallow state may be too high, as another route couldn't be settled in DFT. Its proposed saddle didn't converge.", "rev-vdW-DF2": 0.71, "RPBE": 0.88, "BEEF-vdW": 0.85, "r²SCAN+rVV10": 0.92}, {"member": "N", "rev-vdW-DF2": 1.88, "RPBE": 2.15, "BEEF-vdW": 2.11, "r²SCAN+rVV10": 2.24}, {"member": "O", "note": "The shallow state has one of the film's atoms 1.2 Å off its site, so its energy includes that rearrangement.", "rev-vdW-DF2": 2.64, "RPBE": 2.95, "BEEF-vdW": 2.86, "r²SCAN+rVV10": 3.14}, {"member": "F", "note": "The deep state isn't the lowest that was found. A structure with one of the film's atoms moved by over 1.5 Å lies 0.92 eV lower, in rev-vdW-DF2 on the structures' mesh, and such structures weren't sought for themselves.", "rev-vdW-DF2": 4.06, "RPBE": 4.46, "BEEF-vdW": 4.36, "r²SCAN+rVV10": 4.37}, {"member": "P", "note": "The shallow state has one of the film's atoms 1.2 Å off its site, so its energy includes that rearrangement. The shallow state isn't the lowest that was found. A structure with one of the film's atoms moved by over 1.5 Å lies 3.39 eV lower, in rev-vdW-DF2 on the structures' mesh, and such structures weren't sought for themselves. The deep state isn't the lowest that was found. A structure with one of the film's atoms moved by over 1.5 Å lies 5.39 eV lower, in rev-vdW-DF2 on the structures' mesh, and such structures weren't sought for themselves. The top before the shallow state is mainly a motion of other atoms than the one that goes in, so its prefactors are rough. The top before the deep state is mainly a motion of other atoms than the one that goes in, so its prefactors are rough.", "rev-vdW-DF2": 4.41, "RPBE": 4.54, "BEEF-vdW": 4.61, "r²SCAN+rVV10": 4.99}, {"member": "S", "note": "The shallow state isn't the lowest that was found. A structure with one of the film's atoms moved by over 1.5 Å lies 2.88 eV lower, in rev-vdW-DF2 on the structures' mesh, and such structures weren't sought for themselves. The deep state isn't the lowest that was found. A structure with one of the film's atoms moved by over 1.5 Å lies 4.26 eV lower, in rev-vdW-DF2 on the structures' mesh, and such structures weren't sought for themselves. The top before the deep state isn't on PET-MAD's lowest route, which gave none in DFT, so it may be too high. The path has a hump, at which no saddle was found.", "rev-vdW-DF2": 5.08, "RPBE": 5.32, "BEEF-vdW": 5.41, "r²SCAN+rVV10": 5.74}], "agreement": {"margin": 0.05, "all methods": {"on_each_member's_sign": {"agree": 8, "disagree": 0}, "on_each_pair's_order": {"agree": 28, "disagree": 0}}, "RPBE against rev-vdW-DF2": {"on_each_member's_sign": {"agree": 8, "disagree": 0}, "on_each_pair's_order": {"agree": 28, "disagree": 0}, "mean_difference": 0.209, "mean_absolute_difference_as_percent_of_the_mean_size": 8.1, "mean_absolute_difference_in_changes_between_members_as_percent_of_their_mean_size": 5.9}, "BEEF-vdW against rev-vdW-DF2": {"on_each_member's_sign": {"agree": 8, "disagree": 0}, "on_each_pair's_order": {"agree": 28, "disagree": 0}, "mean_difference": 0.195, "mean_absolute_difference_as_percent_of_the_mean_size": 7.8, "mean_absolute_difference_in_changes_between_members_as_percent_of_their_mean_size": 5.2}, "r²SCAN+rVV10 against rev-vdW-DF2": {"on_each_member's_sign": {"agree": 8, "disagree": 0}, "on_each_pair's_order": {"agree": 28, "disagree": 0}, "mean_difference": 0.343, "mean_absolute_difference_as_percent_of_the_mean_size": 13.6, "mean_absolute_difference_in_changes_between_members_as_percent_of_their_mean_size": 11.7}}}, {"quantity": "the deep state's energy over that on the face, in eV", "methods_and_checks": ["Plane-wave PAW DFT in VASP 6.6.1, with its usual datasets at 450 eV. rev-vdW-DF2 made the structures, from the proposals of the learned potential PET-MAD. RPBE, BEEF-vdW and r²SCAN+rVV10 are single points on those, with all lengths scaled to each one's own lattice. The face is an ideal one, in a small cell with no other defect, and energies are electronic unless they say otherwise. The shallow zone is the first 2 to 3 Å under the face, and the deep one the next as many. The values are for one atom going under, while any others stay on the face. Our check against measurements, mostly quoted ones, had only lone atoms in pure metals, with no halogen and only two on a lattice site. It added the interstitials' zero-point energies. For the deepest H's energy against the enthalpy of solution in the bulk, in 14 cases (H), rev-vdW-DF2 was off by a mean 0.11 eV (24% of their mean size), and by 21% in the changes between them, which met our mark. The first figure is 42% in RPBE, 52% in BEEF-vdW and 23% in r²SCAN+rVV10. For the face's state against the deepest, beside the enthalpy of segregation, in 15 cases (C, S, Si and H), rev-vdW-DF2 was off by a mean 0.29 eV (23% of their mean size), and by 56% in the changes between them, which missed our mark. The first figure is 25% in RPBE, 25% in BEEF-vdW and 30% in r²SCAN+rVV10. Those on a lattice site were off by 0.70 eV (50%) and 0.75 eV (79%), against measurements that we had marked beforehand as weak. For the barriers against measured ones, most of which are of diffusion in the bulk and were set beside the inner hop's, in 15 cases (C, H, N and O), rev-vdW-DF2 was off by a mean 0.24 eV (18% of their mean size), and by 34% in the changes between them, which missed our mark. The first figure is 17% in RPBE, 19% in BEEF-vdW and 19% in r²SCAN+rVV10."], "members": [{"member": "H", "rev-vdW-DF2": 1.61, "RPBE": 1.69, "BEEF-vdW": 1.78, "r²SCAN+rVV10": 1.78}, {"member": "B", "note": "The state on the face isn't the lowest that was found. A structure with one of the film's atoms moved by over 1.5 Å lies 0.55 eV lower, in rev-vdW-DF2 on the structures' mesh, and such structures weren't sought for themselves. The top before the deep state may be too high, as another route couldn't be settled in DFT. Its proposed saddle didn't converge.", "rev-vdW-DF2": -0.31, "RPBE": -0.27, "BEEF-vdW": -0.34, "r²SCAN+rVV10": -0.36}, {"member": "C", "note": "The deep state has one of the film's atoms 1.3 Å off its site, so its energy includes that rearrangement. The top before the shallow state may be too high, as another route couldn't be settled in DFT. Its proposed saddle didn't converge.", "rev-vdW-DF2": 1.96, "RPBE": 2.12, "BEEF-vdW": 2.16, "r²SCAN+rVV10": 2.26}, {"member": "N", "rev-vdW-DF2": 2.7, "RPBE": 2.91, "BEEF-vdW": 2.98, "r²SCAN+rVV10": 3.1}, {"member": "O", "note": "The shallow state has one of the film's atoms 1.2 Å off its site, so its energy includes that rearrangement.", "rev-vdW-DF2": 3.53, "RPBE": 3.84, "BEEF-vdW": 3.87, "r²SCAN+rVV10": 4.02}, {"member": "F", "note": "The deep state isn't the lowest that was found. A structure with one of the film's atoms moved by over 1.5 Å lies 0.92 eV lower, in rev-vdW-DF2 on the structures' mesh, and such structures weren't sought for themselves.", "rev-vdW-DF2": 6.17, "RPBE": 6.59, "BEEF-vdW": 6.53, "r²SCAN+rVV10": 6.68}, {"member": "P", "note": "The shallow state has one of the film's atoms 1.2 Å off its site, so its energy includes that rearrangement. The shallow state isn't the lowest that was found. A structure with one of the film's atoms moved by over 1.5 Å lies 3.39 eV lower, in rev-vdW-DF2 on the structures' mesh, and such structures weren't sought for themselves. The deep state isn't the lowest that was found. A structure with one of the film's atoms moved by over 1.5 Å lies 5.39 eV lower, in rev-vdW-DF2 on the structures' mesh, and such structures weren't sought for themselves. The top before the shallow state is mainly a motion of other atoms than the one that goes in, so its prefactors are rough. The top before the deep state is mainly a motion of other atoms than the one that goes in, so its prefactors are rough.", "rev-vdW-DF2": 6.41, "RPBE": 6.47, "BEEF-vdW": 6.64, "r²SCAN+rVV10": 7.08}, {"member": "S", "note": "The shallow state isn't the lowest that was found. A structure with one of the film's atoms moved by over 1.5 Å lies 2.88 eV lower, in rev-vdW-DF2 on the structures' mesh, and such structures weren't sought for themselves. The deep state isn't the lowest that was found. A structure with one of the film's atoms moved by over 1.5 Å lies 4.26 eV lower, in rev-vdW-DF2 on the structures' mesh, and such structures weren't sought for themselves. The top before the deep state isn't on PET-MAD's lowest route, which gave none in DFT, so it may be too high. The path has a hump, at which no saddle was found.", "rev-vdW-DF2": 6.67, "RPBE": 6.85, "BEEF-vdW": 7.02, "r²SCAN+rVV10": 7.43}, {"member": "Cl", "note": "The deep state isn't the lowest that was found. A structure with one of the film's atoms moved by over 1.5 Å lies 0.97 eV lower, in rev-vdW-DF2 on the structures' mesh, and such structures weren't sought for themselves. The top before the deep state is mainly a motion of other atoms than the one that goes in, so its prefactors are rough.", "rev-vdW-DF2": 9.4, "RPBE": 9.92, "BEEF-vdW": 10.07, "r²SCAN+rVV10": 10.44}], "agreement": {"margin": 0.05, "all methods": {"on_each_member's_sign": {"agree": 9, "disagree": 0}, "on_each_pair's_order": {"agree": 35, "disagree": 1}}, "RPBE against rev-vdW-DF2": {"on_each_member's_sign": {"agree": 9, "disagree": 0}, "on_each_pair's_order": {"agree": 35, "disagree": 1}, "mean_difference": 0.22, "mean_absolute_difference_as_percent_of_the_mean_size": 5.1, "mean_absolute_difference_in_changes_between_members_as_percent_of_their_mean_size": 5.3}, "BEEF-vdW against rev-vdW-DF2": {"on_each_member's_sign": {"agree": 9, "disagree": 0}, "on_each_pair's_order": {"agree": 36, "disagree": 0}, "mean_difference": 0.286, "mean_absolute_difference_as_percent_of_the_mean_size": 6.8, "mean_absolute_difference_in_changes_between_members_as_percent_of_their_mean_size": 5.7}, "r²SCAN+rVV10 against rev-vdW-DF2": {"on_each_member's_sign": {"agree": 9, "disagree": 0}, "on_each_pair's_order": {"agree": 36, "disagree": 0}, "mean_difference": 0.477, "mean_absolute_difference_as_percent_of_the_mean_size": 11.3, "mean_absolute_difference_in_changes_between_members_as_percent_of_their_mean_size": 10.5}}}, {"quantity": "the barrier from the face to the shallow state, in eV", "methods_and_checks": ["Plane-wave PAW DFT in VASP 6.6.1, with its usual datasets at 450 eV. rev-vdW-DF2 made the structures, from the proposals of the learned potential PET-MAD. RPBE, BEEF-vdW and r²SCAN+rVV10 are single points on those, with all lengths scaled to each one's own lattice. The face is an ideal one, in a small cell with no other defect, and energies are electronic unless they say otherwise. The shallow zone is the first 2 to 3 Å under the face, and the deep one the next as many. The values are for one atom going under, while any others stay on the face. Our check against measurements, mostly quoted ones, had only lone atoms in pure metals, with no halogen and only two on a lattice site. It added the interstitials' zero-point energies. For the deepest H's energy against the enthalpy of solution in the bulk, in 14 cases (H), rev-vdW-DF2 was off by a mean 0.11 eV (24% of their mean size), and by 21% in the changes between them, which met our mark. The first figure is 42% in RPBE, 52% in BEEF-vdW and 23% in r²SCAN+rVV10. For the face's state against the deepest, beside the enthalpy of segregation, in 15 cases (C, S, Si and H), rev-vdW-DF2 was off by a mean 0.29 eV (23% of their mean size), and by 56% in the changes between them, which missed our mark. The first figure is 25% in RPBE, 25% in BEEF-vdW and 30% in r²SCAN+rVV10. Those on a lattice site were off by 0.70 eV (50%) and 0.75 eV (79%), against measurements that we had marked beforehand as weak. For the barriers against measured ones, most of which are of diffusion in the bulk and were set beside the inner hop's, in 15 cases (C, H, N and O), rev-vdW-DF2 was off by a mean 0.24 eV (18% of their mean size), and by 34% in the changes between them, which missed our mark. The first figure is 17% in RPBE, 19% in BEEF-vdW and 19% in r²SCAN+rVV10."], "members": [{"member": "H", "rev-vdW-DF2": 1.79, "RPBE": 1.9, "BEEF-vdW": 2.0, "r²SCAN+rVV10": 2.01}, {"member": "B", "note": "The state on the face isn't the lowest that was found. A structure with one of the film's atoms moved by over 1.5 Å lies 0.55 eV lower, in rev-vdW-DF2 on the structures' mesh, and such structures weren't sought for themselves. The top before the deep state may be too high, as another route couldn't be settled in DFT. Its proposed saddle didn't converge.", "rev-vdW-DF2": 0.13, "RPBE": 0.16, "BEEF-vdW": 0.12, "r²SCAN+rVV10": 0.18}, {"member": "C", "note": "The deep state has one of the film's atoms 1.3 Å off its site, so its energy includes that rearrangement. The top before the shallow state may be too high, as another route couldn't be settled in DFT. Its proposed saddle didn't converge.", "rev-vdW-DF2": 1.13, "RPBE": 1.27, "BEEF-vdW": 1.25, "r²SCAN+rVV10": 1.32}, {"member": "O", "note": "The shallow state has one of the film's atoms 1.2 Å off its site, so its energy includes that rearrangement.", "rev-vdW-DF2": 2.66, "RPBE": 2.97, "BEEF-vdW": 2.87, "r²SCAN+rVV10": 3.16}, {"member": "F", "note": "The deep state isn't the lowest that was found. A structure with one of the film's atoms moved by over 1.5 Å lies 0.92 eV lower, in rev-vdW-DF2 on the structures' mesh, and such structures weren't sought for themselves.", "rev-vdW-DF2": 4.99, "RPBE": 5.22, "BEEF-vdW": 5.17, "r²SCAN+rVV10": 5.4}, {"member": "P", "note": "The shallow state has one of the film's atoms 1.2 Å off its site, so its energy includes that rearrangement. The shallow state isn't the lowest that was found. A structure with one of the film's atoms moved by over 1.5 Å lies 3.39 eV lower, in rev-vdW-DF2 on the structures' mesh, and such structures weren't sought for themselves. The deep state isn't the lowest that was found. A structure with one of the film's atoms moved by over 1.5 Å lies 5.39 eV lower, in rev-vdW-DF2 on the structures' mesh, and such structures weren't sought for themselves. The top before the shallow state is mainly a motion of other atoms than the one that goes in, so its prefactors are rough. The top before the deep state is mainly a motion of other atoms than the one that goes in, so its prefactors are rough.", "rev-vdW-DF2": 4.53, "RPBE": 4.69, "BEEF-vdW": 4.76, "r²SCAN+rVV10": 5.17}], "agreement": {"margin": 0.05, "all methods": {"on_each_member's_sign": {"agree": 6, "disagree": 0}, "on_each_pair's_order": {"agree": 15, "disagree": 0}}, "RPBE against rev-vdW-DF2": {"on_each_member's_sign": {"agree": 6, "disagree": 0}, "on_each_pair's_order": {"agree": 15, "disagree": 0}, "mean_difference": 0.163, "mean_absolute_difference_as_percent_of_the_mean_size": 6.4, "mean_absolute_difference_in_changes_between_members_as_percent_of_their_mean_size": 5.0}, "BEEF-vdW against rev-vdW-DF2": {"on_each_member's_sign": {"agree": 6, "disagree": 0}, "on_each_pair's_order": {"agree": 15, "disagree": 0}, "mean_difference": 0.157, "mean_absolute_difference_as_percent_of_the_mean_size": 6.3, "mean_absolute_difference_in_changes_between_members_as_percent_of_their_mean_size": 4.2}, "r²SCAN+rVV10 against rev-vdW-DF2": {"on_each_member's_sign": {"agree": 6, "disagree": 0}, "on_each_pair's_order": {"agree": 15, "disagree": 0}, "mean_difference": 0.335, "mean_absolute_difference_as_percent_of_the_mean_size": 13.2, "mean_absolute_difference_in_changes_between_members_as_percent_of_their_mean_size": 11.5}}}, {"quantity": "the barrier from the shallow state to the deep state, in eV", "methods_and_checks": ["Plane-wave PAW DFT in VASP 6.6.1, with its usual datasets at 450 eV. rev-vdW-DF2 made the structures, from the proposals of the learned potential PET-MAD. RPBE, BEEF-vdW and r²SCAN+rVV10 are single points on those, with all lengths scaled to each one's own lattice. The face is an ideal one, in a small cell with no other defect, and energies are electronic unless they say otherwise. The shallow zone is the first 2 to 3 Å under the face, and the deep one the next as many. The values are for one atom going under, while any others stay on the face. Our check against measurements, mostly quoted ones, had only lone atoms in pure metals, with no halogen and only two on a lattice site. It added the interstitials' zero-point energies. For the deepest H's energy against the enthalpy of solution in the bulk, in 14 cases (H), rev-vdW-DF2 was off by a mean 0.11 eV (24% of their mean size), and by 21% in the changes between them, which met our mark. The first figure is 42% in RPBE, 52% in BEEF-vdW and 23% in r²SCAN+rVV10. For the face's state against the deepest, beside the enthalpy of segregation, in 15 cases (C, S, Si and H), rev-vdW-DF2 was off by a mean 0.29 eV (23% of their mean size), and by 56% in the changes between them, which missed our mark. The first figure is 25% in RPBE, 25% in BEEF-vdW and 30% in r²SCAN+rVV10. Those on a lattice site were off by 0.70 eV (50%) and 0.75 eV (79%), against measurements that we had marked beforehand as weak. For the barriers against measured ones, most of which are of diffusion in the bulk and were set beside the inner hop's, in 15 cases (C, H, N and O), rev-vdW-DF2 was off by a mean 0.24 eV (18% of their mean size), and by 34% in the changes between them, which missed our mark. The first figure is 17% in RPBE, 19% in BEEF-vdW and 19% in r²SCAN+rVV10."], "members": [{"member": "H", "rev-vdW-DF2": 0.39, "RPBE": 0.38, "BEEF-vdW": 0.38, "r²SCAN+rVV10": 0.4}, {"member": "B", "note": "The state on the face isn't the lowest that was found. A structure with one of the film's atoms moved by over 1.5 Å lies 0.55 eV lower, in rev-vdW-DF2 on the structures' mesh, and such structures weren't sought for themselves. The top before the deep state may be too high, as another route couldn't be settled in DFT. Its proposed saddle didn't converge.", "rev-vdW-DF2": 1.24, "RPBE": 1.14, "BEEF-vdW": 1.24, "r²SCAN+rVV10": 1.24}, {"member": "C", "note": "The deep state has one of the film's atoms 1.3 Å off its site, so its energy includes that rearrangement. The top before the shallow state may be too high, as another route couldn't be settled in DFT. Its proposed saddle didn't converge.", "rev-vdW-DF2": 1.62, "RPBE": 1.64, "BEEF-vdW": 1.66, "r²SCAN+rVV10": 1.69}, {"member": "F", "note": "The deep state isn't the lowest that was found. A structure with one of the film's atoms moved by over 1.5 Å lies 0.92 eV lower, in rev-vdW-DF2 on the structures' mesh, and such structures weren't sought for themselves.", "rev-vdW-DF2": 2.75, "RPBE": 2.79, "BEEF-vdW": 2.87, "r²SCAN+rVV10": 2.99}], "agreement": {"margin": 0.05, "all methods": {"on_each_member's_sign": {"agree": 4, "disagree": 0}, "on_each_pair's_order": {"agree": 6, "disagree": 0}}, "RPBE against rev-vdW-DF2": {"on_each_member's_sign": {"agree": 4, "disagree": 0}, "on_each_pair's_order": {"agree": 6, "disagree": 0}, "mean_difference": -0.0125, "mean_absolute_difference_as_percent_of_the_mean_size": 2.8, "mean_absolute_difference_in_changes_between_members_as_percent_of_their_mean_size": 6.0}, "BEEF-vdW against rev-vdW-DF2": {"on_each_member's_sign": {"agree": 4, "disagree": 0}, "on_each_pair's_order": {"agree": 6, "disagree": 0}, "mean_difference": 0.0375, "mean_absolute_difference_as_percent_of_the_mean_size": 2.8, "mean_absolute_difference_in_changes_between_members_as_percent_of_their_mean_size": 5.8}, "r²SCAN+rVV10 against rev-vdW-DF2": {"on_each_member's_sign": {"agree": 4, "disagree": 0}, "on_each_pair's_order": {"agree": 6, "disagree": 0}, "mean_difference": 0.08, "mean_absolute_difference_as_percent_of_the_mean_size": 5.3, "mean_absolute_difference_in_changes_between_members_as_percent_of_their_mean_size": 10.5}}}]}